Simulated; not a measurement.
{"formula": "La2O2S", "space_group": "P-3m1", "property": "refractive index and optical absorption", "method": {"name": "r²SCAN by independent particles, moved to HSE06's gap, without excitons, local fields, phonons or spin–orbit coupling", "program": "dft", "known_error": "In our tests on 54 crystals with direct gaps over 1.2 eV, it missed the refractive index measured below the gap by 3% on average, while Abbe numbers were about a quarter too high, and absorption near the edge was often only half the measured."}, "notes": ["r²SCAN misplaces the f levels of La, so the transitions from or to them are unreliable.", "The remaining notes are on the crystal's structure and ground state.", "The gap in r²SCAN is typically 20 to 30% too narrow, by our tests."], "structure": {"cell": {"a": 4.059, "c": 6.962}, "sites": [["La", "2d", "1/3", "2/3", 0.2807], ["O", "2d", "1/3", "2/3", 0.6277], ["S", "1a", 0, 0, 0]], "relaxed_in": "r²SCAN", "starting_structure": "a measured one from the Crystallography Open Database"}, "values": {"refractive_index_at_long_wavelengths": 2.15, "electronic_permittivity": 4.64, "refractive_index_at_589_nm": 2.22, "refractive_index_at_589_nm_by_polarisation": {"across c": 2.21, "along c": 2.23}, "birefringence_at_long_wavelengths": 0.017, "birefringence_at_589_nm": 0.019, "abbe_number": 27, "onset_of_direct_absorption_at_1_per_μm_eV": 4.63, "onset_above_band_gap_eV": 0.52, "onset_of_direct_absorption_at_10_per_μm_eV": 4.87, "direct_absorption_at_589_nm_per_μm": 0, "efficiency_of_an_ideal_solar_cell_0.5_μm_thick_by_direct_absorption_percent": 0.0}, "measured": ["Measured: electronic permittivity 4.67.", "Measured: refractive index 2.2 (hexagonal, single crystal).", "Measured: refractive index 2.21."], "ground_state": {"method": "r²SCAN", "program": "dft", "energy_above_hull_meV_per_atom": 0, "magnetic_order": "none"}, "notes_on_the_results": {"notes": ["Every transition is moved up by 0.86 eV, which makes the least direct gap 4.42 eV, as in HSE06. The band gap in HSE06 is 4.11 eV, and without phonons nothing is absorbed between the two.", "The transition across r²SCAN's least direct gap, at Γ, is weak: its Kane energy 2|p|²/m is 0.04 eV, as a mean over polarisations (0.06 across c and 0.00 along c). That is summed over the 2 transitions within about 0.03 eV of the lowest. The first transition at that point whose mean Kane energy is 1 eV or more lies 1.22 eV higher.", "The polarisations' onsets lie close together: their spread, from where one reaches 1 per μm to where all do, is 0.07 eV.", "Up to 11 eV, the mean ε₂, smoothed, has peaks of 5.9 at 6.5 eV, 9.3 at 8.8 eV and 9.1 at 9.4 eV.", "The onsets share the error of HSE06's gap. In our tests on crystals other than halides to which it gave 4 to 6 eV, HSE06 missed 14 measured band gaps by 0.4 eV on average, nearly always too narrow, and 28 edges of absorption by as much, either way."]}, "run_times": {"this_property": ["HSE06 single point with band energies (5 atoms, 75 k-points, bands at 3 k-points): 14 s on 16 vCPUs (AMD EPYC).", "r²SCAN single point with independent-particle optics, 2 runs (5 atoms, 196 k-points): 13 s (1 k-point for the optics, 35 empty bands) and 1.9 min (44 empty bands) on 4 vCPUs.", "Together these used 12 vCPU-minutes."]}}